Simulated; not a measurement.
{"formula": "EuAuP", "space_group": "P6_3/mmc", "property": "Bader charges", "method": {"name": "r²SCAN, with Bader's analysis of the density", "program": "our DFT code", "known_error": "In our tests on over 100 crystals, our DFT code's and VASP's mean charges of an element differed by 0.01 e in the median, and by about 0.3 e at most, in perchlorates, where our DFT code's match a calculation with all the electrons."}, "notes": ["A Bader charge is not an oxidation state: in a salt it's usually smaller, and in an alloy it also counts how the atoms share the space.", "Our own script averages the atoms' charges, and gives any maximum of the density on a bond between two like atoms of a non-metal or metalloid to those atoms.", "Electrons between the atoms, as in an electride, count as an atom's unless the density has a maximum there.", "The values leave out spin–orbit coupling.", "The remaining notes are on the crystal's structure and ground state.", "r²SCAN puts Eu's filled 4f levels too high, which narrows the gap of a compound of divalent Eu or closes it, and its volume can be 5% too small.", "r²SCAN can choose the wrong magnetic order in a metal."], "caution": "The crystal's structure or ground state is in some doubt; see the notes after the results.", "structure": {"cell": {"a": 4.292, "c": 8.288}, "sites": [["Eu", "2a", 0, 0, 0], ["Au", "2c", "1/3", "2/3", 0.25], ["P", "2d", "1/3", "2/3", 0.75]], "relaxed_in": "r²SCAN", "starting_structure": "a measured one from the Crystallography Open Database"}, "values": {"mean_charges_e": {"Eu": 1.44, "Au": -0.66, "P": -0.78}, "mean_basin_volumes_Å3": {"Eu": 19.2, "Au": 24.4, "P": 22.4}}, "ground_state": {"method": "r²SCAN", "program": "our DFT code", "energy_above_hull_meV_per_atom": 0, "magnetic_order": "ferromagnetic"}, "notes_on_the_results": {"notes": ["The remaining notes are on the crystal's structure and ground state.", "Spin–orbit coupling takes the ground state's density of states at the Fermi level from 0.23 to 0.55 per eV per atom. So large a change may come from a sharp peak, and is then unreliable."]}, "run_times": {"this_property": ["Our DFT code, r²SCAN single point with Bader charges (6 atoms, 864 k-points, spin-polarised): 51 s on 4 vCPUs (AMD EPYC)."]}}